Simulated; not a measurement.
{"formula": "IrPd5Zn6", "space_group": "Cmmm", "property": "Mössbauer parameters", "of": {"nucleus": "193Ir"}, "method": {"name": "r²SCAN", "program": "dft", "known_error": "These runs use's own PAW data, which differ from the ground state's."}, "notes": ["Spin–orbit coupling is left out, which can move the gradients at and beside Ir. In our tests it moved some heavy elements' by next to nothing, and Bi's in Bi₂Se₃ by over half."], "structure": {"cell": {"a": 4.296, "b": 12.892, "c": 5.988}, "sites": [["Ir", "2a", 0, 0, 0], ["Pd", "2d", 0, 0, 0.5], ["Pd", "4i", 0, 0.3321, 0], ["Pd", "4j", 0, 0.3308, 0.5], ["Zn", "4l", 0, 0.5, 0.2471], ["Zn", "8n", 0, 0.1646, 0.2483]], "relaxed_in": "r²SCAN", "starting_structure": "a calculated one from the Alexandria database"}, "values": {"sites": {"Ir": {"isomer_shift_mm_per_s": -0.94, "quadrupole_splitting_mm_per_s": -0.53, "Vzz_1e21_V_per_m2": -3.41, "asymmetry": 0.29, "Vzz_axis": "along c"}}}, "ground_state": {"method": "r²SCAN", "program": "dft", "energy_above_hull_meV_per_atom": 1, "magnetic_order": "none"}, "notes_on_the_results": {"notes": ["The parameters are for atoms at rest. Velocities are for the γ ray of 73 keV. The splitting has the sign of eQVzz, for the ground level's tabulated quadrupole moment Q of +751 mb (Stone, IAEA, INDC(NDS)-0833, 2021).", "At Ir, a coarser mesh of k-points changes the quadrupole splitting by 0.11 mm/s.", "By Löwdin's projections in the DFT code, Ir's d orbitals hold 8.58 electrons, and dxy + dx²−y² − (dxz + dyz)/2 − dz² is +0.04, with z along the axis of Vzz. These counts move charge from anions to cations, so they compare only between sites with like neighbours, and to about 0.03 electron. A positive imbalance makes Vzz more positive, but uneven p orbitals, which aren't counted, often outweigh it.", "The isomer shift is against Ir metal, from the density at the nucleus by a straight line that is fitted to the measured shifts of 7 sites. So few sites make the known error itself unsure, and five of them are complex ions, which we calculated in salts of our own choice."]}, "run_times": {"this_property": ["r²SCAN single point with electric field gradients (12 atoms, 1,152 k-points): 1.7 min on 4 vCPUs (Intel Xeon).", "r²SCAN single point with electric field gradients on a coarser k-mesh as a check (12 atoms, 540 k-points): 53 s on 4 vCPUs (Intel Xeon).", "r²SCAN single point (12 atoms, 540 k-points): 49 s on 4 vCPUs (AMD EPYC).", "Together these used 14 vCPU-minutes."]}}